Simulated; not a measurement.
{"material": "amorphous Si₅₅Ge₃₄Ca₁₁ oxide", "nominal_atomic_percent": {"Ca": 3.81, "Ge": 11.76, "O": 65.4, "Si": 19.03}, "how_its_cells_were_made": "The learned potential PET-MAD-S 1.6 cooled 6 melts of about 100 atoms (starting temperature 3900 to 4500 K) at 87 to 98 K/ps, with its pressure corrected to DFT's, to 45% of their starting temperature, and then to 300 K in a few ps. VASP, in r²SCAN+rVV10 without spin, then relaxed each glass's atoms and volume at 0 K. Springs kept the hot anions from pairing. So fast a quench leaves more disorder than a real glass has, and the composition may really crystallise or unmix.", "cell": "Number 6 of 6. One cell's values scatter about the glass's.", "atoms_in_the_cell": {"Ca": 4, "Ge": 12, "O": 66, "Si": 19}, "structure": {"method": "A learned potential's quench, last relaxed in r²SCAN+rVV10 by our DFT code.", "cubic_cell_side_angstrom": 11.398, "positions_angstrom": {"Ca": [[10.11, 10.22, 9.71], [4.28, 8.06, 5.45], [5.73, 2.26, 0.86], [1.96, 11.35, 10.06]], "Ge": [[9.09, 1.54, 5.48], [0.23, 10.75, 5.52], [3.08, 10.74, 6.69], [7.89, 10.18, 1.19], [7.61, 10.88, 7.07], [4.96, 10.61, 0.39], [4.07, 6.48, 2.21], [4.48, 2.78, 3.75], [4.55, 11.08, 3.72], [3.23, 6.26, 10.81], [8.66, 1.64, 2.12], [8.11, 4.53, 2.8]], "O": [[11.31, 2.76, 7.87], [2.62, 9.07, 7.09], [2.6, 2.41, 0.69], [1.43, 4.8, 8.42], [2.49, 2.95, 6.97], [2.75, 5.48, 2.7], [10.85, 5.4, 1.05], [0.86, 9.77, 8.94], [7.77, 1.18, 6.54], [8.78, 3.53, 8.32], [6.82, 3.18, 10.14], [0.74, 3.43, 2.31], [2.82, 2.26, 3.41], [5.27, 1.23, 4.12], [1.66, 0.2, 6.15], [6.34, 9.58, 0.51], [5.61, 9.66, 3.6], [2.24, 4.82, 10.97], [9.63, 3.17, 5.84], [11.0, 5.88, 9.87], [2.41, 7.28, 4.62], [7.27, 7.77, 4.37], [2.13, 7.54, 11.32], [3.84, 6.61, 9.25], [1.39, 9.61, 1.52], [3.43, 9.83, 11.33], [5.4, 7.21, 7.15], [5.05, 0.39, 10.4], [7.53, 0.57, 1.32], [2.88, 10.6, 3.46], [2.08, 2.5, 9.51], [9.77, 4.17, 3.09], [0.34, 5.86, 3.46], [0.28, 10.44, 3.81], [9.04, 1.91, 10.37], [11.2, 3.32, 10.86], [10.52, 5.23, 7.32], [8.69, 1.37, 3.81], [8.13, 9.77, 2.89], [5.13, 3.62, 2.43], [7.45, 10.1, 5.5], [7.29, 4.99, 4.32], [4.7, 0.23, 1.77], [0.75, 7.29, 7.94], [1.23, 0.77, 2.05], [9.2, 9.84, 0.23], [4.55, 6.07, 0.57], [4.36, 3.36, 10.47], [4.36, 10.55, 5.58], [10.35, 0.43, 5.9], [6.08, 10.93, 7.99], [3.62, 8.18, 2.01], [3.54, 0.05, 8.27], [8.95, 4.54, 10.78], [5.52, 4.76, 8.46], [4.41, 3.62, 5.27], [1.92, 4.65, 5.06], [7.72, 3.13, 1.81], [11.35, 0.64, 10.53], [7.57, 6.11, 2.17], [0.07, 9.27, 6.41], [10.18, 1.68, 1.31], [5.25, 2.05, 8.38], [8.8, 10.26, 8.05], [5.21, 6.58, 3.51], [3.55, 5.42, 6.92]], "Si": [[7.15, 9.38, 4.11], [0.21, 5.86, 8.36], [1.45, 10.72, 2.73], [11.17, 4.72, 2.49], [8.41, 3.31, 9.87], [1.44, 3.21, 8.16], [4.66, 6.07, 7.92], [2.75, 3.31, 10.77], [5.06, 0.48, 8.74], [3.11, 4.16, 6.04], [1.83, 2.27, 2.16], [1.86, 5.93, 4.04], [5.47, 3.39, 9.25], [10.54, 4.82, 10.99], [1.06, 8.85, 7.64], [6.83, 6.42, 3.63], [10.04, 3.68, 7.31], [2.61, 8.75, 0.89], [10.51, 1.83, 11.11]]}}, "density": {"method": "The volume that VASP's r²SCAN+rVV10 gave after the learned potential's quench.", "known_error": "It was 4% from the measured density (root mean square) in 45 oxide glasses and dense films.", "g_per_cm3": 2.94}, "thermal_conductivity": {"method": "Calculated by the harmonic theory of Allen and Feldman, in r²SCAN+rVV10 without spin, by our plane-wave PAW DFT code. That relaxed the cell's atoms again at its volume, to 0.003 eV/Å, and found its force constants by perturbation theory, at 500 eV and Γ. They were interpolated to 4×4×4 wavevectors, with the long-ranged forces of the Born charges. A mode's diffusivity sums its couplings to the others by the heat flux, and we gave that sum's delta function a Gaussian's standard deviation of 1.3 meV, which is four spacings of the lower half of the modes. The modes have Bose–Einstein statistics, and the structure is frozen at every temperature. Anharmonicity, the long free paths of sound waves, any electrons' heat and a film's interfaces are left out.", "known_error": "It usually reads low, and it failed its check on films. For about 55 bulk oxide glasses at room temperature, it gave a median 0.8 of the measured value, and 0.65 to 1.1 for eight in ten. About a quarter of those were measured as diffusivities, which we multiplied by our own heat capacities. For 19 oxide and nitride films the median was 0.8 too, but that range was 0.5 to 1.6, and it predicted the changes between one laboratory's films no better than assuming none. In–Zn and In–Ga–Zn oxides read 0.45 to 0.75, and no oxide of Hf or Zr could be checked. Other temperatures are nearly unchecked, and the cold values can be much lower still, as Si₃N₄'s was at 100 K.", "at_300_k_w_per_m_k": 0.681, "along_x_y_and_z_at_300_k_w_per_m_k": [0.668, 0.62, 0.756], "by_temperature_w_per_m_k": {"100 K": 0.383, "150 K": 0.508, "200 K": 0.587, "250 K": 0.641, "300 K": 0.681, "400 K": 0.736, "500 K": 0.77, "600 K": 0.793}}, "dielectric_response": {"method": "Perturbation theory in r²SCAN+rVV10 by our DFT code, on a shifted 2×2×2 mesh, with the ions' part from the harmonic modes at Γ. One soft mode can dominate that part in a cell.", "known_error": "These weren't themselves checked against measurements. In 356 oxide cells both constants were a median 2% above those of a method in VASP, whose static constant erred by about 25% against measured oxides. That one was 1.6 to 1.8 times too high for five of nine films with much La or Zr, and only 0.4 to 0.6 of the four highest measured constants, those of Nb₂O₅, SrTa₂O₆, LaLuO₃ and a bismuth borate.", "electronic_dielectric_constant": 2.44, "static_dielectric_constant": 5.4, "mean_born_charges_e": {"Ca": 2.34, "Ge": 3.18, "O": -1.64, "Si": 3.2}}, "run_times": ["r²SCAN+rVV10 relaxation, perturbation theory with a field and Allen–Feldman sums in our DFT code (101 atoms): 561 s on 16 vCPUs (AMD EPYC)."]}